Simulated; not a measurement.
{"formula": "Y2Ru3Ga", "space_group": "P6_3/mmc", "property": "Bader charges", "method": {"name": "r²SCAN, with Bader's analysis of the density", "program": "our DFT code", "known_error": "In our tests on over 100 crystals, our DFT code's and VASP's mean charges of an element differed by 0.01 e in the median, and by about 0.3 e at most, in perchlorates, where our DFT code's match a calculation with all the electrons."}, "notes": ["A Bader charge is not an oxidation state: in a salt it's usually smaller, and in an alloy it also counts how the atoms share the space.", "Our own script averages the atoms' charges, and gives any maximum of the density on a bond between two like atoms of a non-metal or metalloid to those atoms.", "Electrons between the atoms, as in an electride, count as an atom's unless the density has a maximum there.", "The remaining notes are on the crystal's structure and ground state.", "r²SCAN can give a metal moments that are too large, or that the real one lacks, and can choose the wrong order."], "caution": "The crystal's structure or ground state is in some doubt; see the notes after the results.", "values": {"mean_charges_e": {"Y": 1.56, "Ru": -0.97, "Ga": -0.2}, "mean_basin_volumes_Å3": {"Y": 14.8, "Ru": 20.7, "Ga": 16.2}}, "structure": {"cell": {"a": 5.398, "c": 8.558}, "sites": [["Y", "4f", "1/3", "2/3", 0.0672], ["Ru", "6h", 0.829, 0.658, 0.25], ["Ga", "2a", 0, 0, 0]], "relaxed_in": "r²SCAN", "starting_structure": "a calculated one from the Open Quantum Materials Database"}, "ground_state": {"method": "r²SCAN", "program": "our DFT code", "energy_above_hull_meV_per_atom": 11, "magnetic_order": "ferromagnetic"}, "notes_on_the_results": {"notes": ["The remaining notes are on the crystal's structure and ground state.", "The ground state leaves out spin–orbit coupling, which is strong on Ru, and can change or remove the moments, and with them the order and any gap."]}, "run_times": {"this_property": ["Our DFT code, r²SCAN single point with Bader charges (12 atoms, 486 k-points, spin-polarised): 31 s on 16 vCPUs (Intel Xeon)."]}}